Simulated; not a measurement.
{"subject": "A step of wet etching: the Ti–O bond of Ti(OH)₃–OTi(OH)₃, attacked in water by F⁻, with 4 further water molecules", "context": "The cluster is a free molecule that stands for one site of TiO₂, with no lattice to hold it. A metal starts with at most four neighbours here, fewer than it has in many solids, and so may react far more easily than its film. Its levels include its uptake of water, which is taken to be fast, so they aren't like for like with a nonmetal's. It can take up only the case's own few waters, which it shares with any second metal, so it may still have too few. The etchant is met in ammonium fluoride and buffered HF. Clusters and etchants are crossed systematically, so this needn't be a workable etch, and one step's rate isn't a film's etch rate.", "cluster_smiles": "[OH][Ti]([OH])([OH])[O:2][Ti:1]([OH])([OH])[OH]", "etchant_smiles": "[F-:3]", "numbered_atoms": "1 is the centre, 2 leaves it, and 3 or an atom like it attacks. Protons on N, O, S and halogens are free to move, so the names are of the starting forms.", "total_charge": -1, "method": {"search": "A learned potential (OrbMol-v2), with a correction for the solvent that we fitted to DFT, searched at random for the complexes, intermediates and saddles, with protons passing directly or by way of the other molecules. It kept only paths on which the named etchant breaks the named bond, though a water may bind the centre too, and which leave the cluster's other bonds whole. So an attack by another of the molecules, on another bond or on a capping group may be faster. It also left out structures with a further bridge to a metal, which can be much lower. Most of that search ran on a quicker network that we taught to copy the potential, which then refined the lowest. A second search tried more of the waters on each metal, and other ways of sharing them and their protons, at the minima and saddles of the likelier paths, and a third did so again at those that then seemed to decide the barrier. DFT converged those that seemed clearly lower, and ωB97M-V chose among them. B3LYP-D4 binds each of a metal's ligands about 10 kJ/mol more weakly than ωB97M-V. That, and its liking for H₃O⁺, were then allowed for in choosing those forms, the paths and the side wells. All structures are closed shells, so no path by way of radicals, or of the solid's own electrons and holes, was searched.", "structures_and_vibrations": "B3LYP-D4 in PySCF, in a C-PCM continuum of water with SMD's radii (but at least 2 Å for metals), then converged the lowest candidates, followed each saddle downhill to both its ends by relaxations in short steps, and gave the vibrations, by differences of its forces. Its basis is def2-SVP on H to F, and def2-TZVP on heavier atoms without the main groups' f functions, with diffuse functions on N, chalcogens and halogens. Every structure, vibration and energy here is from DFT or beyond. ", "energies": "Final energies are single points by PySCF, in the def2-TZVPD basis with density fitting, in SMD's continuum of water at 25 °C, with SMD18's radii for Br and I and at least 2 Å for each metal. Elements past Kr have def2's scalar-relativistic core potentials, and there is no other relativity, no spin–orbit coupling and no counterpoise correction. The second continuum is C-PCM, with 1.2 times the van der Waals radii (1.32 Å for H, and at least 2.4 Å for metals) and no surface tensions. The values in a vacuum are on the same structures. There most ions with two or more negative charges don't bind their last electrons, which only the basis holds in. CCSD(T) is a composite estimate of its basis limit in a vacuum, with ωB97M-V's solvation energy added: Hartree–Fock in quadruple zeta, MP2's correlation extrapolated from triple and quadruple zeta (both by PySCF), and Psi4's DLPNO-CCSD(T) less its local MP2 in triple zeta, with its normal cut-offs, but for a tight one on pairs and looser ones on triples. The bases are jun-cc-pV(n+d)Z for H, B to F and Al to Cl, cc-pwCVnZ for the d block, and aug-cc-pwCVnZ less its highest diffuse shell for the heavier p block, with core potentials from Cu on. The d block's outer cores and the heavier p block's d shells are correlated, and other cores are frozen. On 14 small reactions of ours, the local approximation was 0.014 eV (0.6% of their mean size) from canonical CCSD(T) on average, and at most 0.04 eV (3%), and bound every complex a little too weakly.", "charges_and_bond_orders": "Charges, Wiberg's bond orders (both in intrinsic atomic orbitals) and frontier levels are ωB97M-V's in SMD. Atoms are numbered by their lines in that point's own structure, and angles are in degrees.", "free_energies": "A free energy adds to each method's energy the zero-point and thermal terms of a rigid rotor and harmonic oscillator, with Grimme's free-rotor entropy for soft modes, at 1 mol/L. Each state is the lowest arrangement that was found for it, with no symmetry number or entropy of conformers, so values are for one bond. Changes of conformer and of hydrogen bonds, the moves of protons away from an intermediate's centre or within the reactants' and products' complexes, and a metal's uptake of water are all taken to be fast.", "barriers_and_rates": "The barrier is the largest rise in free energy along the path, from the separate reactants, their complex, or any intermediate that is reached before that rise's top. B3LYP-D4, with estimated thermal terms, judges which minima off the path are so reached. But where such a minimum seemed deep enough to raise the barrier, and its way in lay within about 30 kJ/mol of that top, ωB97M-V at 25 °C settles it for all methods. Every method's barrier is along the path that is lowest by ωB97M-V, which needn't be its own lowest. Rates are Eyring's, with no tunnelling or recrossing. The continuum is that of pure water at 25 °C at every temperature, which is a rough stand-in for a hot or concentrated bath, and its own entropy is counted in the energy. Bringing molecules together costs a gas's entropy here, so a barrier from the separate reactants probably grows too fast with temperature, by roughly 15 kJ/mol in 100 K, and these rates give no reliable activation energy."}, "known_errors": "These calculations missed their check against measurements, in every method. On 31 measured rates of molecules in water, ωB97M-V's barriers are 13 kJ/mol (17%) off on average, which is over a hundredfold in rate. It orders 49 of 53 clearly different pairs of molecules' rates rightly, but its differences are about as far off as the measured ones are large. Against 19 etch rates of Si, Ge and their compounds, each taken as one site's barrier, it's 27 kJ/mol (30%) off, and orders only 16 of 21 clear pairs rightly, so it doesn't predict selectivities. Its 22 activation energies are 30 kJ/mol (51%) too low on average. No molecule tested an oxidation, fluoride's attack on Si, or any bond of Si or Ge but Si–O, and nothing tested HfO₂, ZrO₂, a low-k film or any III–V compound but AlN. For metals, ωB97M-V's barriers are 15 kJ/mol (29%) too low on average for eight exchanges on dissolved Al and Ga. Against nine etch rates of metals' oxides they are 44 (54%) too low, and order only 8 of 14 clear pairs rightly. In our own tests, three new searches in place of the one, with an earlier and less thorough way of following them up, moved 102 barriers by 4 kJ/mol (6%) on average, 13 of them by over 10, and by at most 26. Converging and vibrating the structures again in a triple-zeta basis on every atom moved 21 smaller cases' barriers by 1.2 kJ/mol (1.4%) on average, and by at most 4. The forces leave out the grid's response. Adding it, on a finer grid, moved 34 structures' free energies by 0.3 kJ/mol on average (0.4% of a typical barrier), and by at most 3.", "separate_reactants": {"about": "The zero of every level is the cluster alone at 1 mol/L, and the etchant together with its waters at 1 mol/L, each in the continuum. Its metal has taken up no more water there, so the other levels include any that it then binds. The etchant's waters are arranged as in a further search, for forms with fewer hydrogen bonds, whose softer vibrations lower the free energy. ", "cluster": {"centre": "Ti6", "centre's_charge": 1.53, "centre's_neighbours": [{"atoms": "Ti6–O5", "group": "O(Ti), which leaves", "length_ang": 1.803, "bond_order": 0.99, "charge": -0.75, "hydrogen_bonds_accepted": 0}, {"atoms": "Ti6–O7", "group": "OH", "length_ang": 1.813, "bond_order": 0.99, "charge": -0.79, "hydrogen_bonds_accepted": 0, "angle_from_the_leaving_atom": 113}, {"atoms": "Ti6–O8", "group": "OH", "length_ang": 1.843, "bond_order": 0.87, "charge": -0.8, "hydrogen_bonds_accepted": 1, "angle_from_the_leaving_atom": 102}, {"atoms": "Ti6–O9", "group": "OH", "length_ang": 1.822, "bond_order": 0.96, "charge": -0.8, "hydrogen_bonds_accepted": 0, "angle_from_the_leaving_atom": 112}], "highest_filled_eV": -11.124, "lowest_empty_eV": 0.459}, "etchant_with_its_waters": {"molecules": "F⁻ + 4 H₂O", "highest_filled_eV": -11.175, "imaginary_modes_counted_as_real_per_cm": ["52i", "10i"]}}, "mechanism": "binding first: the metal takes a new group, beside its waters or in place of one, and the bond breaks afterwards", "lowest_path_found": [{"point": "the reactants' complex", "molecules": "Ti₂H₆O₇ + F⁻ + 4 H₂O", "free_energy_at_25_C_kJ_per_mol": {"ωB97M-V": 23.3, "PBE0-D3(BJ)": 9.7, "r²SCAN-D4": 5.0, "LC-ωPBE-D3(BJ)": 25.4, "ωB97M-V in C-PCM": 9.8}, "energy_without_thermal_terms_by_ωB97M-V_kJ_per_mol": -78.7, "centre": "Ti6", "centre's_charge": 1.5, "centre's_neighbours": [{"atoms": "Ti6–O5", "group": "O(Ti), which leaves", "length_ang": 1.835, "bond_order": 0.86, "charge": -0.78, "hydrogen_bonds_accepted": 0}, {"atoms": "Ti6–O7", "group": "OH", "length_ang": 1.82, "bond_order": 0.99, "charge": -0.81, "hydrogen_bonds_accepted": 0, "angle_from_the_leaving_atom": 110}, {"atoms": "Ti6–O8", "group": "OH", "length_ang": 1.816, "bond_order": 0.96, "charge": -0.81, "hydrogen_bonds_accepted": 1, "angle_from_the_leaving_atom": 107}, {"atoms": "Ti6–O9", "group": "OH", "length_ang": 1.815, "bond_order": 1.01, "charge": -0.81, "hydrogen_bonds_accepted": 0, "angle_from_the_leaving_atom": 109}]}, {"point": "saddle 1", "what": "Between the two ends of its descents, Ti6–F10 forms.", "unstable_mode_per_cm": "106i", "that_mode_mostly_changes": ["Ti6–F10"], "free_energy_at_25_C_kJ_per_mol": {"ωB97M-V": 24.1, "PBE0-D3(BJ)": 33.8, "r²SCAN-D4": 13.5, "LC-ωPBE-D3(BJ)": 36.1, "ωB97M-V in C-PCM": 2.1}, "energy_without_thermal_terms_by_ωB97M-V_kJ_per_mol": -77.6, "centre": "Ti6", "centre's_charge": 1.48, "centre's_neighbours": [{"atoms": "Ti6–O5", "group": "O(Ti), which leaves", "length_ang": 1.773, "bond_order": 1.07, "charge": -0.76, "hydrogen_bonds_accepted": 0}, {"atoms": "Ti6–O7", "group": "OH", "length_ang": 1.826, "bond_order": 0.99, "charge": -0.82, "hydrogen_bonds_accepted": 0, "angle_from_the_leaving_atom": 104}, {"atoms": "Ti6–O8", "group": "OH", "length_ang": 1.864, "bond_order": 0.84, "charge": -0.87, "hydrogen_bonds_accepted": 0, "angle_from_the_leaving_atom": 115}, {"atoms": "Ti6–O9", "group": "OH", "length_ang": 1.851, "bond_order": 0.87, "charge": -0.86, "hydrogen_bonds_accepted": 0, "angle_from_the_leaving_atom": 113}, {"atoms": "Ti6–F10", "group": "F", "length_ang": 2.72, "bond_order": 0.08, "charge": -0.69, "hydrogen_bonds_accepted": 2, "angle_from_the_leaving_atom": 77}]}, {"point": "intermediate 1", "what": "an intermediate with the bond whole, and a new group other than water on the metal", "molecules": "Ti₂H₁₀O₉F⁻ + 2 H₂O", "free_energy_at_25_C_kJ_per_mol": {"ωB97M-V": -5.5, "PBE0-D3(BJ)": 9.5, "r²SCAN-D4": -8.5, "LC-ωPBE-D3(BJ)": 2.7, "ωB97M-V in C-PCM": -22.9}, "energy_without_thermal_terms_by_ωB97M-V_kJ_per_mol": -117.0, "centre": "Ti6", "centre's_charge": 1.39, "centre's_neighbours": [{"atoms": "Ti6–O5", "group": "O(Ti), which leaves", "length_ang": 1.988, "bond_order": 0.53, "charge": -0.76, "hydrogen_bonds_accepted": 0}, {"atoms": "Ti6–O7", "group": "O", "length_ang": 1.664, "bond_order": 1.82, "charge": -0.77, "hydrogen_bonds_accepted": 0, "angle_from_the_leaving_atom": 101}, {"atoms": "Ti6–O8", "group": "OH₂", "length_ang": 2.201, "bond_order": 0.28, "charge": -0.74, "hydrogen_bonds_accepted": 0, "angle_from_the_leaving_atom": 82}, {"atoms": "Ti6–O9", "group": "OH", "length_ang": 1.943, "bond_order": 0.66, "charge": -0.86, "hydrogen_bonds_accepted": 1, "angle_from_the_leaving_atom": 92}, {"atoms": "Ti6–F10", "group": "F", "length_ang": 1.902, "bond_order": 0.57, "charge": -0.63, "hydrogen_bonds_accepted": 0, "angle_from_the_leaving_atom": 153}, {"atoms": "Ti6–O13", "group": "OH₂", "length_ang": 2.677, "bond_order": 0.1, "charge": -0.79, "hydrogen_bonds_accepted": 0, "angle_from_the_leaving_atom": 80}]}, {"point": "saddle 2", "what": "Between the two ends of its descents, Ti6–O5 breaks.", "unstable_mode_per_cm": "60i", "that_mode_mostly_changes": ["O5–Ti6"], "free_energy_at_25_C_kJ_per_mol": {"ωB97M-V": 31.9, "PBE0-D3(BJ)": 51.7, "r²SCAN-D4": 31.2, "LC-ωPBE-D3(BJ)": 38.1, "ωB97M-V in C-PCM": 18.2}, "energy_without_thermal_terms_by_ωB97M-V_kJ_per_mol": -76.2, "centre": "Ti6", "centre's_charge": 1.41, "centre's_neighbours": [{"atoms": "Ti6–O5", "group": "O(Ti), which leaves", "length_ang": 2.765, "bond_order": 0.08, "charge": -0.72, "hydrogen_bonds_accepted": 1}, {"atoms": "Ti6–O7", "group": "OH", "length_ang": 2.022, "bond_order": 0.48, "charge": -0.85, "hydrogen_bonds_accepted": 2, "angle_from_the_leaving_atom": 78}, {"atoms": "Ti6–O8", "group": "OH₂", "length_ang": 2.199, "bond_order": 0.28, "charge": -0.75, "hydrogen_bonds_accepted": 0, "angle_from_the_leaving_atom": 62}, {"atoms": "Ti6–O9", "group": "OH", "length_ang": 1.937, "bond_order": 0.66, "charge": -0.85, "hydrogen_bonds_accepted": 1, "angle_from_the_leaving_atom": 87}, {"atoms": "Ti6–F10", "group": "F", "length_ang": 1.898, "bond_order": 0.58, "charge": -0.63, "hydrogen_bonds_accepted": 0, "angle_from_the_leaving_atom": 77}, {"atoms": "Ti6–O13", "group": "O", "length_ang": 1.659, "bond_order": 1.85, "charge": -0.75, "hydrogen_bonds_accepted": 0, "angle_from_the_leaving_atom": 167}]}, {"point": "the products' complex", "molecules": "TiH₆O₅F⁻ + TiH₆O₅ + H₂O", "free_energy_at_25_C_kJ_per_mol": {"ωB97M-V": 18.7, "PBE0-D3(BJ)": 35.8, "r²SCAN-D4": 12.7, "LC-ωPBE-D3(BJ)": 30.2, "ωB97M-V in C-PCM": 4.1}, "energy_without_thermal_terms_by_ωB97M-V_kJ_per_mol": -83.5, "centre": "Ti6", "centre's_charge": 1.43, "centre's_neighbours": [{"atoms": "Ti6–O5", "group": "OH(Ti), which leaves", "length_ang": 4.216, "bond_order": 0, "charge": -0.84, "hydrogen_bonds_accepted": 1}, {"atoms": "Ti6–O7", "group": "OH", "length_ang": 1.904, "bond_order": 0.78, "charge": -0.89, "hydrogen_bonds_accepted": 0}, {"atoms": "Ti6–O8", "group": "OH", "length_ang": 1.955, "bond_order": 0.62, "charge": -0.87, "hydrogen_bonds_accepted": 1}, {"atoms": "Ti6–O9", "group": "O", "length_ang": 1.697, "bond_order": 1.59, "charge": -0.75, "hydrogen_bonds_accepted": 2}, {"atoms": "Ti6–F10", "group": "F", "length_ang": 1.901, "bond_order": 0.58, "charge": -0.63, "hydrogen_bonds_accepted": 0}, {"atoms": "Ti6–O11", "group": "OH₂", "length_ang": 2.52, "bond_order": 0.12, "charge": -0.76, "hydrogen_bonds_accepted": 0}, {"atoms": "Ti6–O13", "group": "OH₂", "length_ang": 2.25, "bond_order": 0.25, "charge": -0.74, "hydrogen_bonds_accepted": 0}]}], "barrier": {"at_25_C_kJ_per_mol": {"ωB97M-V": 37.3, "PBE0-D3(BJ)": 51.7, "r²SCAN-D4": 39.6, "LC-ωPBE-D3(BJ)": 38.1, "ωB97M-V in C-PCM": 41.1}, "range_over_the_methods_kJ_per_mol": 14.4, "that_range_as_percent_of_ωB97M-V's_barrier": 39, "by_ωB97M-V_it_runs": "from intermediate 1 to saddle 2", "its_parts_by_ωB97M-V_kJ_per_mol": {"energy_in_a_vacuum": 60.7, "the_continuum": -20.0, "zero_point_energy": -3.4, "thermal_enthalpy": -0.8, "minus_T_times_entropy": 0.8}, "the_same_rise_by_the_structures'_B3LYP-D4_kJ_per_mol": 43.9}, "rates": [{"celsius": 25, "barrier_by_ωB97M-V_kJ_per_mol": 37.3, "log10_of_the_rate_per_second_with_1_mol_per_L_of_etchant": {"ωB97M-V": 6.3, "PBE0-D3(BJ)": 3.7, "r²SCAN-D4": 5.8, "LC-ωPBE-D3(BJ)": 6.1, "ωB97M-V in C-PCM": 5.6}}, {"celsius": 80, "barrier_by_ωB97M-V_kJ_per_mol": 47.1, "log10_of_the_rate_per_second_with_1_mol_per_L_of_etchant": {"ωB97M-V": 5.9, "PBE0-D3(BJ)": 3.0, "r²SCAN-D4": 6.0, "LC-ωPBE-D3(BJ)": 5.0, "ωB97M-V in C-PCM": 6.8}}], "other_minima": [{"point": "intermediate 2", "what": "an intermediate with the bond whole, and a new group other than water on the metal", "molecules": "Ti₂H₁₂O₁₀F⁻ + H₂O", "free_energy_at_25_C_kJ_per_mol": {"ωB97M-V": 2.7, "PBE0-D3(BJ)": 27.5, "r²SCAN-D4": 6.7, "LC-ωPBE-D3(BJ)": 10.5, "ωB97M-V in C-PCM": -8.5}, "energy_without_thermal_terms_by_ωB97M-V_kJ_per_mol": -107.4, "centre": "Ti6", "centre's_charge": 1.41, "centre's_neighbours": [{"atoms": "Ti6–O5", "group": "OH(Ti), which leaves", "length_ang": 2.042, "bond_order": 0.44, "charge": -0.82, "hydrogen_bonds_accepted": 0}, {"atoms": "Ti6–O7", "group": "OH", "length_ang": 1.936, "bond_order": 0.69, "charge": -0.86, "hydrogen_bonds_accepted": 1, "angle_from_the_leaving_atom": 94}, {"atoms": "Ti6–O8", "group": "O", "length_ang": 1.664, "bond_order": 1.83, "charge": -0.76, "hydrogen_bonds_accepted": 0, "angle_from_the_leaving_atom": 97}, {"atoms": "Ti6–O9", "group": "OH₂", "length_ang": 2.193, "bond_order": 0.28, "charge": -0.74, "hydrogen_bonds_accepted": 0, "angle_from_the_leaving_atom": 79}, {"atoms": "Ti6–F10", "group": "F", "length_ang": 1.895, "bond_order": 0.59, "charge": -0.62, "hydrogen_bonds_accepted": 0, "angle_from_the_leaving_atom": 155}, {"atoms": "Ti6–O11", "group": "OH₂", "length_ang": 2.547, "bond_order": 0.12, "charge": -0.79, "hydrogen_bonds_accepted": 0, "angle_from_the_leaving_atom": 82}]}], "ways_into_side_wells": [{"from": "intermediate 1", "to": "intermediate 2", "point": "saddle 3", "what": "Between the two ends of its descents, H24 moves from O12 to O5.", "unstable_mode_per_cm": "673i", "that_mode_mostly_changes": ["O5–H24", "O12–H24"], "free_energy_at_25_C_kJ_per_mol": {"ωB97M-V": 35.2, "PBE0-D3(BJ)": 27.9, "r²SCAN-D4": 17.5, "LC-ωPBE-D3(BJ)": 32.9, "ωB97M-V in C-PCM": 24.2}, "energy_without_thermal_terms_by_ωB97M-V_kJ_per_mol": -67.9, "centre": "Ti6", "centre's_charge": 1.45, "centre's_neighbours": [{"atoms": "Ti6–O5", "group": "O(Ti), which leaves", "length_ang": 1.948, "bond_order": 0.6, "charge": -0.85, "hydrogen_bonds_accepted": 1}, {"atoms": "Ti6–O7", "group": "OH", "length_ang": 1.918, "bond_order": 0.7, "charge": -0.86, "hydrogen_bonds_accepted": 1, "angle_from_the_leaving_atom": 91}, {"atoms": "Ti6–O8", "group": "O", "length_ang": 1.677, "bond_order": 1.7, "charge": -0.77, "hydrogen_bonds_accepted": 1, "angle_from_the_leaving_atom": 108}, {"atoms": "Ti6–O9", "group": "OH₂", "length_ang": 2.208, "bond_order": 0.28, "charge": -0.73, "hydrogen_bonds_accepted": 0, "angle_from_the_leaving_atom": 82}, {"atoms": "Ti6–F10", "group": "F", "length_ang": 1.889, "bond_order": 0.6, "charge": -0.62, "hydrogen_bonds_accepted": 0, "angle_from_the_leaving_atom": 143}], "other_changing_bonds": [{"atoms": "O5–H24", "length_ang": 1.263, "bond_order": 0.36}, {"atoms": "O12–H24", "length_ang": 1.162, "bond_order": 0.46}]}], "net_reaction": {"about": "That bond's reaction with the neutral reagent, between separate molecules in the continuum with no explicit water, each at 1 mol/L but for water, which is pure. Against eight measured equilibria, ωB97M-V's net reactions are 28 kJ/mol (109%) too favourable for the four in which HF replaces a borate's OH, and 6 (47%) off on average for the rest. Against the NBS tables (Wagman et al., J. Phys. Chem. Ref. Data 11, Suppl. 2, 1982), ωB97M-V in SMD hydrates a lone HF 14 kJ/mol (43%) too weakly, and a water 4 kJ/mol (16%) too strongly, which by itself makes the side with HF too high.", "smiles": "F + [OH][Ti]([OH])([OH])[O][Ti]([OH])([OH])[OH] >> [OH][Ti]([OH])([OH])[F] + [OH][Ti]([OH])([OH])[OH]", "free_energy_at_25_C_kJ_per_mol": {"ωB97M-V": -37.7, "PBE0-D3(BJ)": -33.2, "r²SCAN-D4": -36.6, "LC-ωPBE-D3(BJ)": -39.4, "CCSD(T)": -19.1, "ωB97M-V in C-PCM": -35.1}, "energy_without_thermal_terms_by_ωB97M-V_kJ_per_mol": -18.0}, "other_saddles_or_held_points": {"about": "These are the structures' own B3LYP-D4 energies, with no thermal terms, above the reactants' complex. None is on the paths above.", "list": [{"between": ["the products' complex", "intermediate 2"], "is_a_saddle": true, "energy_kJ_per_mol": 23.1, "changing_bonds_ang": ["O–Ti 2.81"]}]}, "starts_in_the_search": 9874, "series": ["M(OH)₃–OM(OH)₃, in which what changes is the element M", "Ti(OH)₃–OTi(OH)₃ with each etchant"], "structures_ang": {"the separate cluster": ["O -1.790 0.089 1.139", "Ti -1.067 1.429 0.166", "O -0.587 2.858 1.194", "O -2.197 2.038 -1.131", "O 0.405 0.627 -0.563", "Ti 1.207 -0.985 -0.468", "O 2.856 -0.917 0.282", "O 0.030 -1.947 0.574", "O 1.415 -1.752 -2.107", "H -1.312 -0.775 1.121", "H -0.229 2.789 2.094", "H -2.827 1.477 -1.610", "H 3.134 -0.312 0.989", "H 0.258 -2.747 1.076", "H 0.703 -1.872 -2.757"], "the reactants' complex": ["O -0.248 3.207 -1.029", "Ti 0.220 1.571 -1.660", "O -1.292 0.580 -1.894", "O 1.153 1.806 -3.223", "O 1.221 0.688 -0.442", "Ti 1.165 0.142 1.309", "O 1.012 1.586 2.407", "O -0.305 -0.907 1.494", "O 2.651 -0.830 1.688", "F -0.214 -3.046 0.151", "O 2.339 -3.307 0.608", "O -2.445 0.682 0.718", "O -1.133 -2.086 -2.062", "O -1.212 2.962 1.523", "H -0.608 3.276 -0.107", "H -1.233 -0.418 -1.975", "H 1.378 1.091 -3.839", "H 0.247 2.189 2.227", "H -0.317 -1.785 0.982", "H 2.648 -1.768 1.348", "H 1.358 -3.263 0.423", "H 2.449 -4.050 1.221", "H -2.223 0.704 -0.238", "H -1.774 0.054 1.075", "H -0.525 -2.351 -2.768", "H -0.751 -2.479 -1.223", "H -1.789 3.581 1.994", "H -1.772 2.171 1.294"], "saddle 1": ["O -2.355 1.805 -0.964", "Ti -0.886 0.723 -1.257", "O -1.942 -1.119 -0.748", "O 0.459 2.022 -1.571", "O -0.331 0.528 0.529", "Ti 0.380 0.057 2.083", "O 1.133 1.602 2.698", "O -0.846 -0.415 3.404", "O 1.814 -1.098 1.885", "F -1.051 -2.146 1.378", "O 1.337 3.396 0.617", "O -1.345 0.320 -3.027", "O 0.910 -2.951 -0.027", "O 0.800 -0.819 -1.701", "H -2.011 -1.807 -1.425", "H -1.618 -1.558 0.107", "H 0.490 2.452 -2.439", "H 1.248 2.311 2.013", "H -1.298 -1.214 3.064", "H 2.248 3.673 0.437", "H 1.047 2.914 -0.202", "H 0.091 -2.794 0.530", "H -2.414 2.315 -0.140", "H -1.013 -0.444 -3.518", "H 1.742 -1.850 1.263", "H 0.917 -3.886 -0.277", "H 0.835 -1.630 -1.130", "H 1.660 -0.388 -1.580"], "intermediate 1": ["O 2.626 1.385 1.576", "Ti 1.438 0.406 0.496", "O 1.173 0.679 -1.402", "O 2.605 -1.060 0.231", "O 0.118 -0.413 1.279", "Ti -1.854 -0.659 1.290", "O -2.135 -0.985 2.898", "O -1.298 -2.671 0.593", "O -2.169 1.254 1.161", "F -3.503 -1.177 0.494", "O 0.367 3.148 -2.038", "O 0.195 2.228 0.585", "O -1.451 -0.244 -1.323", "O 1.099 -3.183 -0.449", "H 2.282 2.185 2.003", "H 1.687 0.109 -1.994", "H 3.435 -0.940 -0.257", "H 0.689 2.209 -2.003", "H -0.392 -2.848 0.206", "H -2.515 1.680 1.958", "H 0.154 2.737 -0.256", "H -0.482 3.108 -2.502", "H -0.749 1.938 0.789", "H -1.942 -3.049 -0.024", "H -0.542 0.112 -1.460", "H -2.041 0.475 -1.592", "H 1.484 -3.982 -0.058", "H 1.719 -2.444 -0.203"], "saddle 2": ["O 1.173 -0.854 1.843", "Ti 0.519 1.153 1.148", "O -1.318 -0.014 1.075", "O 2.150 1.791 1.888", "O 0.840 0.902 -0.478", "Ti 0.645 -1.479 -1.870", "O -1.234 -1.255 -1.158", "O 0.150 0.374 -2.946", "O 1.233 -2.370 -0.254", "F 2.402 -0.883 -2.274", "O -2.584 0.352 -2.783", "O -0.203 1.096 3.534", "O 0.383 -2.682 -2.981", "O -0.500 2.753 1.192", "H 1.206 -1.498 1.057", "H -1.442 -0.642 1.802", "H 2.946 1.739 1.340", "H -1.324 -0.559 0.207", "H -2.221 -0.274 -2.094", "H 2.073 -0.822 2.200", "H -0.824 0.498 -3.062", "H -2.904 1.120 -2.286", "H -0.543 1.967 3.793", "H 0.544 0.937 4.132", "H -1.693 -2.105 -1.091", "H 0.388 0.945 -2.172", "H 0.966 -3.290 -0.113", "H -0.829 3.104 0.352"], "the products' complex": ["O 2.213 -3.120 1.355", "Ti 0.551 -2.255 1.245", "O 0.322 -0.764 2.242", "O 2.755 1.146 0.943", "O -0.647 -2.416 -0.217", "Ti -0.836 1.791 -0.413", "O -0.202 3.474 -1.038", "O 0.190 0.638 -1.613", "O 0.072 1.574 1.004", "F -2.497 2.444 0.240", "O -2.221 1.953 -2.513", "O 1.598 -1.057 -0.247", "O -2.061 -0.093 -0.292", "O -0.293 -3.471 2.355", "H 2.913 -2.787 0.773", "H 0.209 0.135 1.810", "H -1.553 -0.947 -0.271", "H -1.729 2.344 -3.251", "H -2.946 2.575 -2.347", "H 1.805 1.430 0.969", "H 1.005 -0.476 -0.828", "H 3.174 1.728 0.292", "H 2.197 -0.397 0.178", "H -0.258 0.316 -2.408", "H -2.675 -0.119 0.457", "H -1.321 -3.107 -0.124", "H 0.505 3.892 -0.525", "H -0.271 -4.431 2.226"], "intermediate 2": ["O 1.189 -0.988 -3.087", "Ti 0.672 -0.270 -1.399", "O 0.469 1.367 -1.689", "O 2.394 -0.294 -0.471", "O -0.212 -0.509 0.425", "Ti -0.327 0.475 2.209", "O -2.038 1.282 1.801", "O -0.810 -0.829 3.123", "O 1.831 0.121 2.049", "F 0.230 1.718 3.527", "O 0.355 2.461 0.767", "O 0.782 -2.813 -0.924", "O -1.381 -0.912 -1.945", "O -3.244 0.158 -0.348", "H 1.216 -0.368 -3.831", "H 2.117 -0.027 1.086", "H 3.035 0.370 -0.768", "H -1.920 2.173 1.434", "H 0.416 2.147 -0.173", "H 2.390 0.827 2.405", "H 1.427 -2.980 -0.220", "H 1.255 2.734 0.999", "H 1.165 -3.232 -1.710", "H -0.594 -1.393 0.524", "H -1.631 -0.731 -2.864", "H -2.097 -0.518 -1.368", "H -2.812 0.532 0.470", "H -3.878 -0.499 -0.024"], "saddle 3": ["O 1.714 -0.554 -2.889", "Ti 1.624 0.629 -1.446", "O 0.852 2.062 -1.878", "O 3.341 0.950 -0.702", "O 0.688 -0.201 -0.031", "Ti 0.511 0.190 1.869", "O -1.184 1.030 1.557", "O 0.154 -1.249 2.652", "O 2.714 0.091 1.761", "F 0.988 1.438 3.205", "O -1.816 -2.701 1.546", "O -1.020 -1.750 -0.782", "O -1.707 2.145 -0.841", "O -2.771 -0.111 -1.846", "H 1.316 -0.351 -3.748", "H 3.083 0.421 0.893", "H 3.719 1.842 -0.681", "H -1.819 1.090 2.286", "H -1.637 -3.646 1.664", "H 3.140 0.615 2.457", "H -1.401 -2.168 0.050", "H -1.091 -2.228 2.042", "H -1.735 -1.172 -1.200", "H -0.191 -1.019 -0.423", "H -1.553 1.791 0.075", "H -0.802 2.176 -1.238", "H -2.712 -0.090 -2.813", "H -2.408 0.769 -1.538"]}, "run_times": ["search by a learned potential (OrbMol-v2) plus a model of solvation (28 atoms): 943 s on 32 vCPUs (AMD EPYC).", "convergence of saddles, with the descents to their ends, by B3LYP-D4 in C-PCM water, in PySCF, 8 runs (28 atoms): 508 to 1,397 s each on 16 vCPUs (AMD EPYC).", "relaxation of the lowest candidates by B3LYP-D4 in C-PCM water, in PySCF, 8 runs (28 atoms): 133 to 847 s each on 16 vCPUs (AMD EPYC, Intel Xeon).", "search by a learned potential (OrbMol-v2) plus a model of solvation, 5 runs (13 to 28 atoms): 144 to 1,385 s each on 16 vCPUs (AMD EPYC).", "vibrations by B3LYP-D4 in C-PCM water, in PySCF, 9 runs (28 atoms): 767 to 1,407 s each on 32 vCPUs (AMD EPYC, Intel Xeon).", "def2-TZVPD single points in PySCF, in four functionals in SMD water, and in ωB97M-V also in C-PCM and a vacuum, 15 runs (28 atoms): 899 to 1,413 s each on 8 vCPUs (AMD EPYC, Intel Xeon).", "relaxation of the lowest candidates by B3LYP-D4 in C-PCM water, in PySCF (15 atoms): 377 s on 8 vCPUs (Intel Xeon).", "vibrations by B3LYP-D4 in C-PCM water, in PySCF (15 atoms): 313 s on 16 vCPUs (AMD EPYC).", "relaxation of the lowest candidates by B3LYP-D4 in C-PCM water, in PySCF, 4 runs (2 to 13 atoms): 12 to 163 s each on 4 vCPUs (AMD EPYC).", "vibrations by B3LYP-D4 in C-PCM water, in PySCF, 4 runs (2 to 13 atoms): 7 to 176 s each on 4 vCPUs (AMD EPYC).", "search by a learned potential (OrbMol-v2) plus a model of solvation, 3 runs (2 to 9 atoms): 11 to 205 s each on 4 vCPUs (AMD EPYC, Intel Xeon).", "def2-TZVPD single points in PySCF, in four functionals in SMD water, and in ωB97M-V also in C-PCM and a vacuum, 5 runs (2 to 15 atoms): 11 to 500 s each on 4 vCPUs (AMD EPYC)."]}